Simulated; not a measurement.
{"subject": "A step of wet etching: the Si–C bond of SiF₃–CH₂F, attacked in water by F⁻, with 3 further water molecules", "context": "The cluster is a free molecule that stands for one site of a low-k film, as made or after a plasma, with no lattice to hold it. The etchant is met in ammonium fluoride and buffered HF. Clusters and etchants are crossed systematically, so this needn't be a workable etch, and one step's rate isn't a film's etch rate.", "cluster_smiles": "F[Si:1](F)(F)[CH2:2]F", "etchant_smiles": "[F-:3]", "numbered_atoms": "1 is the centre, 2 leaves it, and 3 or an atom like it attacks. Protons on N, O, S and halogens are free to move, so the names are of the starting forms.", "total_charge": -1, "method": {"search": "A learned potential (OrbMol-v2), with a correction for the solvent that we fitted to DFT, searched at random for the complexes, intermediates and saddles, with protons passing directly or by way of the other molecules. It kept only paths on which the named etchant breaks the named bond, though a water may bind the centre too, and which leave the cluster's other bonds whole. So an attack by another of the molecules, on another bond or on a capping group may be faster. Most of that search ran on a quicker network that we taught to copy the potential, which then refined the lowest. All structures are closed shells, so no path by way of radicals, or of the solid's own electrons and holes, was searched.", "structures_and_vibrations": "B3LYP-D4 in PySCF, in a C-PCM continuum of water with SMD's radii (but at least 2 Å for metals), then converged the lowest candidates, followed each saddle downhill to both its ends by relaxations in short steps, and gave the vibrations, by differences of its forces. Its basis is def2-SVP on H to F, and def2-TZVP on heavier atoms without the main groups' f functions, with diffuse functions on N, chalcogens and halogens. Every structure, vibration and energy here is from DFT or beyond. ", "energies": "Final energies are single points by PySCF, in the def2-TZVPD basis with density fitting, in SMD's continuum of water at 25 °C, with SMD18's radii for Br and I and at least 2 Å for each metal. Elements past Kr have def2's scalar-relativistic core potentials, and there is no other relativity, no spin–orbit coupling and no counterpoise correction. The second continuum is C-PCM, with 1.2 times the van der Waals radii (1.32 Å for H, and at least 2.4 Å for metals) and no surface tensions. The values in a vacuum are on the same structures. There most ions with two or more negative charges don't bind their last electrons, which only the basis holds in. CCSD(T) is a composite estimate of its basis limit in a vacuum, with ωB97M-V's solvation energy added: Hartree–Fock in quadruple zeta, MP2's correlation extrapolated from triple and quadruple zeta (both by PySCF), and Psi4's DLPNO-CCSD(T) less its local MP2 in triple zeta, with its normal cut-offs, but for a tight one on pairs and looser ones on triples. The bases are jun-cc-pV(n+d)Z for H, B to F and Al to Cl, cc-pwCVnZ for the d block, and aug-cc-pwCVnZ less its highest diffuse shell for the heavier p block, with core potentials from Cu on. The d block's outer cores and the heavier p block's d shells are correlated, and other cores are frozen. On 14 small reactions of ours, the local approximation was 0.014 eV (0.6% of their mean size) from canonical CCSD(T) on average, and at most 0.04 eV (3%), and bound every complex a little too weakly. ωB97M-V was repeated in def2-QZVPPD, as a check of the basis. Psi4 repeated ωB97M-V as a second code, with PCMSolver's IEF-PCM on the same spheres, in the median of five tilings. It began from PySCF's orbitals in a small basis, and took from PySCF SMD's surface tensions and any core potentials' integrals.", "charges_and_bond_orders": "Charges, Wiberg's bond orders (both in intrinsic atomic orbitals) and frontier levels are ωB97M-V's in SMD. Atoms are numbered by their lines in that point's own structure, and angles are in degrees.", "free_energies": "A free energy adds to each method's energy the zero-point and thermal terms of a rigid rotor and harmonic oscillator, with Grimme's free-rotor entropy for soft modes, at 1 mol/L. Each state is the lowest arrangement that was found for it, with no symmetry number or entropy of conformers, so values are for one bond. Changes of conformer and of hydrogen bonds, the moves of protons away from an intermediate's centre or within the reactants' and products' complexes, and a metal's uptake of water are all taken to be fast.", "barriers_and_rates": "The barrier is the largest rise in free energy along the path, from the separate reactants, their complex, or any intermediate that is reached before that rise's top. B3LYP-D4, with estimated thermal terms, judges which minima off the path are so reached. But where such a minimum seemed deep enough to raise the barrier, and its way in lay within about 30 kJ/mol of that top, ωB97M-V at 25 °C settles it for all methods. Every method's barrier is along the path that is lowest by ωB97M-V, which needn't be its own lowest. Rates are Eyring's, with no tunnelling or recrossing. The continuum is that of pure water at 25 °C at every temperature, which is a rough stand-in for a hot or concentrated bath, and its own entropy is counted in the energy. Bringing molecules together costs a gas's entropy here, so a barrier from the separate reactants probably grows too fast with temperature, by roughly 15 kJ/mol in 100 K, and these rates give no reliable activation energy."}, "known_errors": "These calculations missed their check against measurements, in every method. On 31 measured rates of molecules in water, ωB97M-V's barriers are 13 kJ/mol (17%) off on average, which is over a hundredfold in rate. It orders 49 of 53 clearly different pairs of molecules' rates rightly, but its differences are about as far off as the measured ones are large. Against 19 etch rates of Si, Ge and their compounds, each taken as one site's barrier, it's 27 kJ/mol (30%) off, and orders only 16 of 21 clear pairs rightly, so it doesn't predict selectivities. Its 22 activation energies are 30 kJ/mol (51%) too low on average. No molecule tested an oxidation, fluoride's attack on Si, or any bond of Si or Ge but Si–O, and nothing tested HfO₂, ZrO₂, a low-k film or any III–V compound but AlN. In our own tests, three new searches in place of the one, with an earlier and less thorough way of following them up, moved 102 barriers by 4 kJ/mol (6%) on average, 13 of them by over 10, and by at most 26. Converging and vibrating the structures again in a triple-zeta basis on every atom moved 21 smaller cases' barriers by 1.2 kJ/mol (1.4%) on average, and by at most 4. The forces leave out the grid's response. Adding it, on a finer grid, moved 34 structures' free energies by 0.3 kJ/mol on average (0.4% of a typical barrier), and by at most 3.", "separate_reactants": {"about": "The zero of every level is the cluster alone at 1 mol/L, and the etchant together with its waters at 1 mol/L, each in the continuum.", "cluster": {"centre": "Si3", "centre's_charge": 2.04, "centre's_neighbours": [{"atoms": "Si3–C2", "group": "CH₂(F), which leaves", "length_ang": 1.857, "bond_order": 0.8, "charge": -0.39}, {"atoms": "Si3–F4", "group": "F", "length_ang": 1.59, "bond_order": 0.67, "charge": -0.57, "hydrogen_bonds_accepted": 0, "angle_from_the_leaving_atom": 112}, {"atoms": "Si3–F5", "group": "F", "length_ang": 1.589, "bond_order": 0.66, "charge": -0.57, "hydrogen_bonds_accepted": 0, "angle_from_the_leaving_atom": 111}, {"atoms": "Si3–F6", "group": "F", "length_ang": 1.59, "bond_order": 0.67, "charge": -0.57, "hydrogen_bonds_accepted": 0, "angle_from_the_leaving_atom": 112}], "highest_filled_eV": -11.935, "lowest_empty_eV": 0.818}, "etchant_with_its_waters": {"molecules": "F⁻ + 3 H₂O", "highest_filled_eV": -11.043, "imaginary_modes_counted_as_real_per_cm": ["44i"]}}, "mechanism": "associative: the centre takes a new group, and the bond breaks afterwards", "lowest_path_found": [{"point": "held point 1", "what": "No lower saddle was found for this part, in which Si2–F7 forms. In its place this is the structure relaxed with Si2–F7 held apart, from which DFT falls to the bonded side when it's let go.", "force_left_on_that_bond_eV_per_ang": 0.08, "free_energy_at_25_C_kJ_per_mol": {"ωB97M-V": 30.4, "PBE0-D3(BJ)": 33.1, "r²SCAN-D4": 27.4, "LC-ωPBE-D3(BJ)": 33.2, "CCSD(T)": 32.4, "ωB97M-V in C-PCM": 38.4}, "energy_without_thermal_terms_by_ωB97M-V_kJ_per_mol": -26.4, "centre": "Si2", "centre's_charge": 2.01, "centre's_neighbours": [{"atoms": "Si2–C5", "group": "CH₂(F), which leaves", "length_ang": 1.857, "bond_order": 0.8, "charge": -0.39}, {"atoms": "Si2–F1", "group": "F", "length_ang": 1.595, "bond_order": 0.66, "charge": -0.57, "hydrogen_bonds_accepted": 0, "angle_from_the_leaving_atom": 110}, {"atoms": "Si2–F3", "group": "F", "length_ang": 1.589, "bond_order": 0.66, "charge": -0.56, "hydrogen_bonds_accepted": 0, "angle_from_the_leaving_atom": 113}, {"atoms": "Si2–F4", "group": "F", "length_ang": 1.59, "bond_order": 0.67, "charge": -0.56, "hydrogen_bonds_accepted": 0, "angle_from_the_leaving_atom": 114}, {"atoms": "Si2–F7", "group": "F", "length_ang": 3.277, "bond_order": 0, "charge": -0.69, "hydrogen_bonds_accepted": 3, "angle_from_the_leaving_atom": 73}]}, {"point": "intermediate 1", "what": "an adduct", "molecules": "SiCH₂F₅⁻ + 3 H₂O", "free_energy_at_25_C_kJ_per_mol": {"ωB97M-V": -36.0, "PBE0-D3(BJ)": -28.6, "r²SCAN-D4": -36.6, "LC-ωPBE-D3(BJ)": -27.6, "CCSD(T)": -34.4, "ωB97M-V in C-PCM": -37.6}, "energy_without_thermal_terms_by_ωB97M-V_kJ_per_mol": -108.1, "centre": "Si2", "centre's_charge": 1.95, "centre's_neighbours": [{"atoms": "Si2–C5", "group": "CH₂(F), which leaves", "length_ang": 1.89, "bond_order": 0.73, "charge": -0.4}, {"atoms": "Si2–F1", "group": "F", "length_ang": 1.648, "bond_order": 0.59, "charge": -0.59, "hydrogen_bonds_accepted": 1, "angle_from_the_leaving_atom": 121}, {"atoms": "Si2–F3", "group": "F", "length_ang": 1.701, "bond_order": 0.5, "charge": -0.65, "hydrogen_bonds_accepted": 0, "angle_from_the_leaving_atom": 88}, {"atoms": "Si2–F4", "group": "F", "length_ang": 1.712, "bond_order": 0.49, "charge": -0.62, "hydrogen_bonds_accepted": 1, "angle_from_the_leaving_atom": 94}, {"atoms": "Si2–F7", "group": "F", "length_ang": 1.64, "bond_order": 0.61, "charge": -0.6, "hydrogen_bonds_accepted": 0, "angle_from_the_leaving_atom": 123}]}, {"point": "saddle 1", "what": "Between the two ends of its descents, Si2–O8 forms.", "unstable_mode_per_cm": "69i", "that_mode_mostly_changes": ["Si2–O8"], "free_energy_at_25_C_kJ_per_mol": {"ωB97M-V": -18.0, "PBE0-D3(BJ)": -5.5, "r²SCAN-D4": -17.2, "LC-ωPBE-D3(BJ)": -6.9, "CCSD(T)": -13.5, "ωB97M-V in C-PCM": -23.9}, "energy_without_thermal_terms_by_ωB97M-V_kJ_per_mol": -90.5, "centre": "Si2", "centre's_charge": 1.93, "centre's_neighbours": [{"atoms": "Si2–C5", "group": "CH₂(F), which leaves", "length_ang": 1.905, "bond_order": 0.73, "charge": -0.38}, {"atoms": "Si2–F1", "group": "F", "length_ang": 1.648, "bond_order": 0.57, "charge": -0.62, "hydrogen_bonds_accepted": 0, "angle_from_the_leaving_atom": 108}, {"atoms": "Si2–F3", "group": "F", "length_ang": 1.656, "bond_order": 0.58, "charge": -0.61, "hydrogen_bonds_accepted": 0, "angle_from_the_leaving_atom": 149}, {"atoms": "Si2–F4", "group": "F", "length_ang": 1.702, "bond_order": 0.5, "charge": -0.65, "hydrogen_bonds_accepted": 0, "angle_from_the_leaving_atom": 87}, {"atoms": "Si2–F7", "group": "F", "length_ang": 1.713, "bond_order": 0.49, "charge": -0.61, "hydrogen_bonds_accepted": 1, "angle_from_the_leaving_atom": 93}, {"atoms": "Si2–O8", "group": "OH₂", "length_ang": 2.787, "bond_order": 0.08, "charge": -0.8, "hydrogen_bonds_accepted": 0, "angle_from_the_leaving_atom": 77}]}, {"point": "intermediate 2", "what": "an adduct", "molecules": "SiCH₄OF₅⁻ + 2 H₂O", "free_energy_at_25_C_kJ_per_mol": {"ωB97M-V": -25.1, "PBE0-D3(BJ)": -11.7, "r²SCAN-D4": -25.8, "LC-ωPBE-D3(BJ)": -15.7, "CCSD(T)": -18.0, "ωB97M-V in C-PCM": -31.5}, "energy_without_thermal_terms_by_ωB97M-V_kJ_per_mol": -106.0, "centre": "Si2", "centre's_charge": 1.89, "centre's_neighbours": [{"atoms": "Si2–C5", "group": "CH₂(F), which leaves", "length_ang": 1.938, "bond_order": 0.67, "charge": -0.38}, {"atoms": "Si2–F1", "group": "F", "length_ang": 1.692, "bond_order": 0.52, "charge": -0.64, "hydrogen_bonds_accepted": 0, "angle_from_the_leaving_atom": 174}, {"atoms": "Si2–F3", "group": "F", "length_ang": 1.693, "bond_order": 0.51, "charge": -0.65, "hydrogen_bonds_accepted": 0, "angle_from_the_leaving_atom": 93}, {"atoms": "Si2–F4", "group": "F", "length_ang": 1.708, "bond_order": 0.49, "charge": -0.66, "hydrogen_bonds_accepted": 0, "angle_from_the_leaving_atom": 93}, {"atoms": "Si2–F7", "group": "F", "length_ang": 1.749, "bond_order": 0.45, "charge": -0.63, "hydrogen_bonds_accepted": 1, "angle_from_the_leaving_atom": 90}, {"atoms": "Si2–O9", "group": "OH₂", "length_ang": 1.958, "bond_order": 0.36, "charge": -0.71, "hydrogen_bonds_accepted": 0, "angle_from_the_leaving_atom": 89}], "imaginary_modes_counted_as_real_per_cm": ["21i"]}, {"point": "saddle 2", "what": "Between the two ends of its descents, Si2–C5 breaks and H15 moves from O9 to C5.", "unstable_mode_per_cm": "1544i", "that_mode_mostly_changes": ["C5–H15", "O9–H15"], "free_energy_at_25_C_kJ_per_mol": {"ωB97M-V": 83.6, "PBE0-D3(BJ)": 88.5, "r²SCAN-D4": 69.4, "LC-ωPBE-D3(BJ)": 92.5, "CCSD(T)": 94.8, "ωB97M-V in C-PCM": 77.1}, "energy_without_thermal_terms_by_ωB97M-V_kJ_per_mol": 16.0, "centre": "Si2", "centre's_charge": 1.99, "centre's_neighbours": [{"atoms": "Si2–C5", "group": "CH₂(F), which leaves", "length_ang": 2.325, "bond_order": 0.27, "charge": -0.39}, {"atoms": "Si2–F1", "group": "F", "length_ang": 1.679, "bond_order": 0.52, "charge": -0.64, "hydrogen_bonds_accepted": 0, "angle_from_the_leaving_atom": 83}, {"atoms": "Si2–F3", "group": "F", "length_ang": 1.656, "bond_order": 0.56, "charge": -0.62, "hydrogen_bonds_accepted": 0, "angle_from_the_leaving_atom": 173}, {"atoms": "Si2–F4", "group": "F", "length_ang": 1.671, "bond_order": 0.55, "charge": -0.63, "hydrogen_bonds_accepted": 0, "angle_from_the_leaving_atom": 90}, {"atoms": "Si2–F7", "group": "F", "length_ang": 1.676, "bond_order": 0.53, "charge": -0.64, "hydrogen_bonds_accepted": 0, "angle_from_the_leaving_atom": 88}, {"atoms": "Si2–O9", "group": "OH₂", "length_ang": 1.824, "bond_order": 0.45, "charge": -0.82, "hydrogen_bonds_accepted": 0, "angle_from_the_leaving_atom": 77}], "other_changing_bonds": [{"atoms": "C5–H15", "length_ang": 1.47, "bond_order": 0.35}, {"atoms": "O9–H15", "length_ang": 1.183, "bond_order": 0.43}]}, {"point": "the products' complex", "molecules": "SiHOF₄⁻ + CH₃F + 2 H₂O", "free_energy_at_25_C_kJ_per_mol": {"ωB97M-V": -141.2, "PBE0-D3(BJ)": -129.2, "r²SCAN-D4": -143.7, "LC-ωPBE-D3(BJ)": -130.8, "CCSD(T)": -142.7, "ωB97M-V in C-PCM": -148.6}, "energy_without_thermal_terms_by_ωB97M-V_kJ_per_mol": -212.0, "centre": "Si2", "centre's_charge": 2.04, "centre's_neighbours": [{"atoms": "Si2–C5", "group": "CH₃(F), which leaves", "length_ang": 4.184, "bond_order": 0, "charge": -0.11}, {"atoms": "Si2–F1", "group": "F", "length_ang": 1.689, "bond_order": 0.52, "charge": -0.65, "hydrogen_bonds_accepted": 0}, {"atoms": "Si2–F3", "group": "F", "length_ang": 1.725, "bond_order": 0.48, "charge": -0.63, "hydrogen_bonds_accepted": 1}, {"atoms": "Si2–F4", "group": "F", "length_ang": 1.641, "bond_order": 0.58, "charge": -0.61, "hydrogen_bonds_accepted": 0}, {"atoms": "Si2–F7", "group": "F", "length_ang": 1.641, "bond_order": 0.59, "charge": -0.61, "hydrogen_bonds_accepted": 0}, {"atoms": "Si2–O9", "group": "OH", "length_ang": 1.645, "bond_order": 0.75, "charge": -0.94, "hydrogen_bonds_accepted": 0}]}], "barrier": {"at_25_C_kJ_per_mol": {"ωB97M-V": 119.6, "PBE0-D3(BJ)": 117.1, "r²SCAN-D4": 106.1, "LC-ωPBE-D3(BJ)": 120.0, "CCSD(T)": 129.1, "ωB97M-V in C-PCM": 114.7}, "range_over_the_methods_kJ_per_mol": 23.0, "that_range_as_percent_of_ωB97M-V's_barrier": 19, "by_ωB97M-V_it_runs": "from intermediate 1 to saddle 2", "its_parts_by_ωB97M-V_kJ_per_mol": {"energy_in_a_vacuum": 157.9, "the_continuum": -33.8, "zero_point_energy": -9.3, "thermal_enthalpy": -4.1, "minus_T_times_entropy": 8.9}, "the_same_rise_by_the_structures'_B3LYP-D4_kJ_per_mol": 132.0, "the_same_rise_in_repeats_kJ_per_mol": {"ωB97M-V/def2-QZVPPD": 122.3, "ωB97M-V by Psi4": 119.3}}, "rates": [{"celsius": 25, "barrier_by_ωB97M-V_kJ_per_mol": 119.6, "log10_of_the_rate_per_second_with_1_mol_per_L_of_etchant": {"ωB97M-V": -8.2, "PBE0-D3(BJ)": -7.7, "r²SCAN-D4": -5.8, "LC-ωPBE-D3(BJ)": -8.2, "CCSD(T)": -9.8, "ωB97M-V in C-PCM": -7.3}, "log10_of_the_dilute_rate_constant_from_the_separate_reactants_by_ωB97M-V_L_per_mol_s": -1.8}, {"celsius": 80, "barrier_by_ωB97M-V_kJ_per_mol": 120.9, "log10_of_the_rate_per_second_with_1_mol_per_L_of_etchant": {"ωB97M-V": -5.0, "PBE0-D3(BJ)": -4.6, "r²SCAN-D4": -3.0, "LC-ωPBE-D3(BJ)": -5.1, "CCSD(T)": -6.4, "ωB97M-V in C-PCM": -4.3}}], "no_reactants'_complex": "By ωB97M-V at 25 °C, the lowest that was found lies above both the separate reactants and a saddle or held point that leads on from it, so it's left out, and the path starts from the separate reactants.", "another_path": {"mechanism": "associative: the centre takes a new group, and the bond breaks afterwards", "points": ["held point 1", "intermediate 1", {"point": "saddle 3", "what": "Between the two ends of its descents, Si2–O8 forms, Si2–C5 breaks and H13 moves from O8 to C5.", "unstable_mode_per_cm": "1472i", "that_mode_mostly_changes": ["C5–H13", "O8–H13"], "free_energy_at_25_C_kJ_per_mol": {"ωB97M-V": 89.7, "PBE0-D3(BJ)": 93.7, "r²SCAN-D4": 76.2, "LC-ωPBE-D3(BJ)": 96.7, "CCSD(T)": 100.2, "ωB97M-V in C-PCM": 86.2}, "energy_without_thermal_terms_by_ωB97M-V_kJ_per_mol": 24.1, "centre": "Si2", "centre's_charge": 1.99, "centre's_neighbours": [{"atoms": "Si2–C5", "group": "CH₂(F), which leaves", "length_ang": 2.232, "bond_order": 0.32, "charge": -0.38}, {"atoms": "Si2–F1", "group": "F", "length_ang": 1.655, "bond_order": 0.56, "charge": -0.62, "hydrogen_bonds_accepted": 0, "angle_from_the_leaving_atom": 171}, {"atoms": "Si2–F3", "group": "F", "length_ang": 1.677, "bond_order": 0.52, "charge": -0.61, "hydrogen_bonds_accepted": 1, "angle_from_the_leaving_atom": 88}, {"atoms": "Si2–F4", "group": "F", "length_ang": 1.662, "bond_order": 0.56, "charge": -0.62, "hydrogen_bonds_accepted": 0, "angle_from_the_leaving_atom": 91}, {"atoms": "Si2–F7", "group": "F", "length_ang": 1.679, "bond_order": 0.52, "charge": -0.63, "hydrogen_bonds_accepted": 0, "angle_from_the_leaving_atom": 84}, {"atoms": "Si2–O8", "group": "OH₂", "length_ang": 1.887, "bond_order": 0.39, "charge": -0.77, "hydrogen_bonds_accepted": 1, "angle_from_the_leaving_atom": 77}], "other_changing_bonds": [{"atoms": "C5–H13", "length_ang": 1.441, "bond_order": 0.35}, {"atoms": "O8–H13", "length_ang": 1.198, "bond_order": 0.41}]}, "the products' complex"], "barrier_at_25_C_kJ_per_mol": {"ωB97M-V": 125.7, "PBE0-D3(BJ)": 122.3, "r²SCAN-D4": 112.8, "LC-ωPBE-D3(BJ)": 124.2, "CCSD(T)": 134.6, "ωB97M-V in C-PCM": 123.8}}, "other_minima": [{"point": "intermediate 3", "what": "an adduct", "molecules": "SiCH₃OF₄⁻ + HF + 2 H₂O", "free_energy_at_25_C_kJ_per_mol": {"ωB97M-V": -18.6, "PBE0-D3(BJ)": -16.8, "r²SCAN-D4": -22.2, "LC-ωPBE-D3(BJ)": -16.1, "CCSD(T)": -13.2, "ωB97M-V in C-PCM": -28.8}, "energy_without_thermal_terms_by_ωB97M-V_kJ_per_mol": -88.2, "centre": "Si2", "centre's_charge": 1.91, "centre's_neighbours": [{"atoms": "Si2–C5", "group": "CH₂(F), which leaves", "length_ang": 1.894, "bond_order": 0.72, "charge": -0.39}, {"atoms": "Si2–F1", "group": "F", "length_ang": 1.645, "bond_order": 0.59, "charge": -0.6, "hydrogen_bonds_accepted": 0, "angle_from_the_leaving_atom": 119}, {"atoms": "Si2–F3", "group": "F", "length_ang": 1.723, "bond_order": 0.48, "charge": -0.66, "hydrogen_bonds_accepted": 0, "angle_from_the_leaving_atom": 88}, {"atoms": "Si2–F4", "group": "F", "length_ang": 1.721, "bond_order": 0.47, "charge": -0.62, "hydrogen_bonds_accepted": 1, "angle_from_the_leaving_atom": 94}, {"atoms": "Si2–O9", "group": "OH", "length_ang": 1.681, "bond_order": 0.69, "charge": -0.88, "hydrogen_bonds_accepted": 1, "angle_from_the_leaving_atom": 123}]}], "net_reaction": {"about": "That bond's reaction with the neutral reagent, between separate molecules in the continuum with no explicit water, each at 1 mol/L but for water, which is pure. Against eight measured equilibria, ωB97M-V's net reactions are 28 kJ/mol (109%) too favourable for the four in which HF replaces a borate's OH, and 6 (47%) off on average for the rest. Against the NBS tables (Wagman et al., J. Phys. Chem. Ref. Data 11, Suppl. 2, 1982), ωB97M-V in SMD hydrates a lone HF 14 kJ/mol (43%) too weakly, and a water 4 kJ/mol (16%) too strongly, which by itself makes the side with HF too high.", "smiles": "F + FC[Si](F)(F)F >> CF + F[Si](F)(F)F", "free_energy_at_25_C_kJ_per_mol": {"ωB97M-V": -133.4, "PBE0-D3(BJ)": -127.9, "r²SCAN-D4": -140.4, "LC-ωPBE-D3(BJ)": -127.6, "CCSD(T)": -140.0, "ωB97M-V in C-PCM": -138.9}, "energy_without_thermal_terms_by_ωB97M-V_kJ_per_mol": -132.4}, "other_saddles_or_held_points": {"about": "These are the structures' own B3LYP-D4 energies, with no thermal terms, above the separate reactants. None is on the paths above.", "list": [{"between": ["the reactants' complex", "intermediate 3"], "is_a_saddle": false, "energy_kJ_per_mol": -14.8, "changing_bonds_ang": ["Si–O 3.37"]}, {"between": ["intermediate 1", "an adduct"], "is_a_saddle": true, "energy_kJ_per_mol": -1.1, "changing_bonds_ang": ["Si–F 2.87"]}, {"between": ["the products' complex", "intermediate 3"], "is_a_saddle": true, "energy_kJ_per_mol": 60.0, "changing_bonds_ang": ["Si–C 2.20", "Si–F 2.85", "C–H 1.32", "F–H 1.25"]}]}, "starts_in_the_search": 8106, "series": ["SiF₃ bound to an organic group, in which what changes is the group that leaves", "SiF₃–CH₂F with each etchant"], "structures_ang": {"the separate cluster": ["F 0.426 1.762 -0.706", "C 0.438 0.824 0.346", "Si -0.369 -0.744 -0.235", "F 0.369 -1.373 -1.496", "F -0.365 -1.844 0.913", "F -1.881 -0.520 -0.672", "H 1.484 0.644 0.645", "H -0.102 1.252 1.206"], "held point 1": ["F 0.911 -3.193 0.034", "Si 0.557 -1.638 0.003", "F 1.396 -0.974 1.179", "F 1.130 -1.112 -1.383", "C -1.272 -1.385 0.194", "F -1.929 -2.089 -0.839", "F 0.030 1.594 -0.109", "O 2.594 1.859 -0.360", "O -0.723 1.372 2.362", "O -1.272 1.221 -2.323", "H -1.534 -0.321 0.118", "H -1.626 -1.775 1.162", "H 2.982 1.024 -0.060", "H 1.609 1.734 -0.257", "H -0.217 0.629 2.721", "H -0.426 1.446 1.412", "H -1.434 0.269 -2.387", "H -0.774 1.339 -1.467"], "intermediate 1": ["F -1.832 -0.780 0.010", "Si -1.331 0.145 -1.257", "F -2.680 1.158 -1.044", "F -0.018 -0.930 -1.486", "C -0.230 1.657 -0.981", "F 1.171 1.413 -0.954", "F -1.898 -0.287 -2.734", "O 1.371 -2.366 0.383", "O -0.790 0.196 2.601", "O 1.802 0.107 1.558", "H -0.487 2.130 -0.020", "H -0.408 2.399 -1.775", "H 0.867 -1.943 -0.343", "H 2.137 -2.775 -0.049", "H 0.137 0.194 2.266", "H -1.302 -0.171 1.862", "H 1.736 0.664 0.763", "H 1.756 -0.810 1.200"], "saddle 1": ["F 0.044 -2.870 -0.980", "Si 0.415 -1.270 -0.843", "F -0.975 -0.524 -1.345", "F 1.003 -1.139 -2.435", "C 2.228 -1.142 -0.271", "F 2.437 -0.998 1.127", "F -0.185 -1.167 0.758", "O 0.796 1.473 -0.538", "O -2.503 0.081 1.438", "O -1.631 2.466 0.388", "H 2.748 -2.068 -0.570", "H 2.742 -0.299 -0.755", "H -0.057 1.847 -0.214", "H 1.423 1.633 0.182", "H -1.694 -0.433 1.224", "H -2.558 0.075 2.406", "H -2.022 1.648 0.784", "H -2.212 2.686 -0.356"], "intermediate 2": ["F -1.362 0.906 -1.010", "Si -0.210 1.338 0.152", "F -1.293 2.330 0.994", "F 0.294 2.618 -0.861", "C 1.215 1.656 1.427", "F 2.242 0.633 1.398", "F -0.702 -0.071 1.062", "O -1.767 -2.355 0.163", "O 0.995 0.173 -0.859", "O -0.045 -1.997 -1.911", "H 0.833 1.647 2.458", "H 1.748 2.604 1.259", "H -0.707 -2.258 -1.221", "H -2.702 -2.234 -0.063", "H 1.747 -0.096 -0.300", "H -1.476 -1.491 0.534", "H 0.606 -0.668 -1.261", "H 0.586 -2.732 -1.958"], "saddle 2": ["F 1.662 -2.084 1.344", "Si 1.598 -0.577 0.608", "F 2.955 -0.815 -0.310", "F 2.356 0.120 1.924", "C -0.437 -0.433 1.722", "F -1.090 0.843 1.577", "F 1.279 0.942 -0.025", "O -1.870 1.781 -0.941", "O 0.416 -1.308 -0.574", "O -0.454 0.175 -2.645", "H 0.080 -0.400 2.690", "H -1.251 -1.173 1.832", "H 0.171 -0.739 -1.358", "H -2.831 1.668 -0.992", "H -0.208 -0.966 0.372", "H 0.236 0.717 -3.059", "H -1.622 1.441 -0.059", "H -0.989 0.809 -2.105"], "the products' complex": ["F 2.089 -2.555 0.941", "Si 1.946 -0.974 0.364", "F 1.893 0.676 -0.137", "F 1.454 -0.484 1.851", "C -2.081 -0.380 1.328", "F -2.034 1.018 1.543", "F 3.561 -0.948 0.074", "O -0.525 0.310 -2.384", "O 0.870 -1.454 -0.784", "O -0.322 2.246 -0.410", "H -1.580 -0.869 2.174", "H -3.138 -0.676 1.270", "H -0.947 1.963 0.281", "H -0.053 0.623 -3.170", "H -1.559 -0.596 0.387", "H 0.511 1.781 -0.188", "H -0.550 1.087 -1.775", "H 0.464 -0.768 -1.365"], "saddle 3": ["F -2.603 -0.024 -1.060", "Si -1.063 -0.629 -1.071", "F -0.355 0.880 -1.256", "F -0.972 -0.926 -2.704", "C 0.984 -1.460 -0.755", "F 2.037 -0.533 -0.976", "F -1.561 -2.199 -0.743", "O -0.804 -0.398 0.784", "O -0.091 1.823 2.338", "O 1.387 2.657 0.092", "H 1.332 -2.150 0.037", "H 0.898 -2.078 -1.659", "H 0.152 -0.928 0.293", "H -1.282 -1.049 1.327", "H 0.438 1.472 3.071", "H -0.377 1.029 1.833", "H 0.921 2.046 -0.508", "H 0.960 2.469 0.956"], "intermediate 3": ["F -2.864 -1.544 -0.355", "Si -1.542 -0.585 -0.551", "F -2.307 0.172 -1.896", "F -0.825 -1.352 0.812", "C -0.166 -1.128 -1.734", "F 0.888 -1.882 -1.155", "F 2.111 3.015 0.070", "O 0.789 1.628 1.558", "O -1.510 0.867 0.296", "O 1.672 -0.955 1.817", "H -0.588 -1.743 -2.546", "H 0.295 -0.242 -2.199", "H 2.377 -1.192 1.195", "H -0.071 1.398 1.124", "H -1.888 1.612 -0.196", "H 1.560 2.424 0.682", "H 0.842 -1.244 1.381", "H 1.227 0.750 1.697"]}, "run_times": ["search by a learned potential (OrbMol-v2) plus a model of solvation, 2 runs (10 to 18 atoms): 170 to 1,074 s each on 16 vCPUs (AMD EPYC, Intel Xeon).", "convergence of saddles, with the descents to their ends, by B3LYP-D4 in C-PCM water, in PySCF, 7 runs (18 atoms): 175 to 985 s each on 8 vCPUs (AMD EPYC, Intel Xeon).", "relaxation of the lowest candidates by B3LYP-D4 in C-PCM water, in PySCF, 5 runs (18 atoms): 207 to 742 s each on 8 vCPUs (AMD EPYC).", "vibrations by B3LYP-D4 in C-PCM water, in PySCF, 9 runs (18 atoms): 198 to 388 s each on 16 vCPUs (AMD EPYC, Intel Xeon).", "def2-TZVPD single points in PySCF, in four functionals in SMD water, and in ωB97M-V also in C-PCM and a vacuum, 17 runs (2 to 18 atoms): 11 to 541 s each on 4 vCPUs (AMD EPYC, Intel Xeon).", "search by a learned potential (OrbMol-v2) plus a model of solvation, 4 runs (2 to 8 atoms): 11 to 22 s each on 4 vCPUs (AMD EPYC, Intel Xeon).", "relaxation of the lowest candidates by B3LYP-D4 in C-PCM water, in PySCF, 5 runs (2 to 10 atoms): 12 to 149 s each on 4 vCPUs (AMD EPYC, Intel Xeon).", "vibrations by B3LYP-D4 in C-PCM water, in PySCF, 5 runs (2 to 10 atoms): 7 to 92 s each on 4 vCPUs (AMD EPYC, Intel Xeon).", "ωB97M-V/def2-QZVPPD single point in SMD water, in PySCF, 9 runs (18 atoms): 151 to 245 s each on 8 vCPUs (AMD EPYC, Intel Xeon).", "ωB97M-V/def2-QZVPPD single point in SMD water, in PySCF, 2 runs (8 to 10 atoms): 43 to 50 s each on 4 vCPUs (AMD EPYC)."]}